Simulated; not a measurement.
{"series": "NH₂ on the dangling bonds in a stack of Si₃N₄ on the polar faces of GaN", "what_changes": "the site", "about": "These values are gathered from the members' own records, and the series may have further members that aren't given here. A pair of members is compared in the methods that have both. The methods disagree on it if two put it in opposite orders, each by more than any stated margin, and it's otherwise too close to tell if one is within that margin. Signs are counted likewise. A percentage is null where the mean size is within the margin. Agreement between methods doesn't show that they're right.", "quantities": [{"quantity": "the binding energy against the free atoms or radicals, in eV, with the Fermi level at mid-gap in GaN", "methods_and_checks": ["Plane-wave PAW DFT, with waves that fade out about a cutoff of 510 eV and end at 561, the one k-point (¼, ¼, ¼) and 0.01 eV of Gaussian smearing. The meta-GGA r²SCAN and the screened hybrid HSE06 each relaxed all the atoms, at a fixed lattice. The learned potential PET-MAD proposed the forms. Each defect is in its lowest held charge, and a group such as OH is whole unless a note says otherwise. A layer's band edges are calculated apart, in the same functional on a k-mesh, and lined up by the potential at its inner atoms. They are the bulk material's, and lack a thin layer's confinement, though a monolayer's are those of the lone sheet. A crystal's have r²SCAN's shift from spin–orbit coupling, which nothing else has, and a glass's lie in the tails of its bands. Against 10 measured activation energies of H₂'s reaction with dangling bonds and of the H's loss, with zero-point terms, HSE06 was 0.35 eV off on average (16% of their size). That missed our marks, but beat predicting no change between like cases. The others' mean misses were: HISS 0.36 eV (17%), r²SCAN 0.39 eV (18%). At the Si and Ge of a channel, its barriers counted from H₂ in the gas were on average 0.33 eV too low (21%), and its energies to free an H atom 0.48 eV too high (18%). Some of the measured barriers count from H₂ dissolved in the oxide, which could move that first error by 0.1 eV (6%) either way. Those are all in Si, SiGe, SiC or SiO₂, and no other material's, passivant's or step's energy was checked. r²SCAN's anharmonic X–H stretches were on average 2.6% from 12 measured ones, some of them on free surfaces. That failed our check, as it did no better between like cases than predicting no change. Against 10 measured levels of dangling bonds at Si and SiC under SiO₂, HSE06 was 0.58 eV off on average (28% of the gap). That failed our check, as it did no better between like cases than predicting no change. On Si its +1/0 levels were on average 0.31 eV too low (28%), and its 0/−1 levels 0.13 eV too high (12%). On SiC those of a C adatom over a second-layer C, which may not be the measured centre, were 2.01 eV too high (62%). On the hollow site, which was tried afterwards, its +1/0 level was 0.43 eV too low (13%), and its 0/−1 level 0.92 eV too high (28%). Against 46 measured levels of main-group defects in bulk crystals, placed in the middle of such stacks' channels, HSE06 gave a value for 43, and was 0.13 eV off on average (7% of the gap). That missed our marks, but beat predicting no change between like cases. Against 24 measured levels of transition metals placed likewise, HSE06 was 0.18 eV off on average (13% of the gap). That passed our check. Against 9 measured levels in insulators, which are less surely assigned, HSE06 gave a value for 7, and was 0.54 eV off on average (8% of the insulator's calculated gap), mostly too low. That missed our marks, but beat predicting no change between like cases. Against 36 measured valence offsets at insulators, HSE06 was 0.73 eV off on average (36% of their size), mostly too low. That missed our marks, but beat predicting no change between like cases. HSE06's isotropic hyperfine couplings were a median of 22% from 9 measured ones. That missed our marks, but beat predicting no change between like cases. For Si₃N₄ on the polar faces of GaN, the HSE06 barrier for holes from amorphous Si₃N₄ into GaN, at its (0001) face, is 0.10 eV (23%) over the median of 4 laboratories' measurements, which span 1.6 eV. For Si₃N₄ on the polar faces of GaN, the HSE06 barrier for holes from GaN into amorphous Si₃N₄, at its (000-1) face, is 0.51 eV (11% of the latter layer's calculated gap) under the median of 2 laboratories' measurements. At the nitride's K centre (a dangling bond on Si with three N behind it), HSE06 had the neutral's spin on that Si, as measured, at 6 of 6 sites, and the measured negative U at 2 of 6 sites (with no value at 1). The mean of its two levels was 1.22 eV too low (27% of the gap). This is no independent check. "], "members": [{"member": "a dangling bond on Ga, backed by three N, at H159, 0.6 Å into the GaN from interface 1, the Ga face, (0001), of GaN under Si₃N₄", "note": "At mid-gap HSE06 has the charge +1 when bare, and 0 with the passivant. The stack was built round an H atom at this site, so a larger passivant may have less room than one that was there as the insulator grew.", "HSE06": 1.75, "HISS": 1.94, "r²SCAN": 2.06}, {"member": "a dangling bond on Ga, backed by three N, at H160, 0.6 Å into the GaN from interface 1, the Ga face, (0001), of GaN under Si₃N₄", "note": "At mid-gap HSE06 has the charge +1 when bare, and 0 with the passivant. The stack was built round an H atom at this site, so a larger passivant may have less room than one that was there as the insulator grew. In HSE06 the passivant isn't only a cap, as it also bonds to other atoms: in charge 0, Si201. Such a charge's energies aren't those of one bond. Bare: In HSE06's charge −1 every held start rebonded, so that the defect left the site at which it was made, or spread into the glass. A level to a charge that stayed includes that rearrangement, which needn't be undone when the carrier returns.", "HSE06": 3.49, "HISS": 3.63, "r²SCAN": 3.81}, {"member": "a dangling bond on Si, backed by three N, at H166, 5.1 Å into the amorphous Si₃N₄ from interface 2, the N face, (000-1), of GaN under Si₃N₄", "note": "The stack was built round an H atom at this site, so a larger passivant may have less room than one that was there as the insulator grew.", "HSE06": 4.18, "HISS": 4.38, "r²SCAN": 4.23}, {"member": "a dangling bond on Si, backed by three N, at H168, 1.0 Å into the amorphous Si₃N₄ from interface 2, the N face, (000-1), of GaN under Si₃N₄", "note": "At mid-gap HSE06 has the charge +1 when bare, and 0 with the passivant. The stack was built round an H atom at this site, so a larger passivant may have less room than one that was there as the insulator grew. ", "HSE06": 2.8, "HISS": 3.1, "r²SCAN": 3.1}], "agreement": {"margin": 0.05, "all methods": {"on_each_member's_sign": {"agree": 4, "disagree": 0}, "on_each_pair's_order": {"agree": 6, "disagree": 0}}, "HISS against HSE06": {"on_each_member's_sign": {"agree": 4, "disagree": 0}, "on_each_pair's_order": {"agree": 6, "disagree": 0}, "mean_difference": 0.208, "mean_absolute_difference_as_percent_of_the_mean_size": 6.8, "mean_absolute_difference_in_changes_between_members_as_percent_of_their_mean_size": 6.1}, "r²SCAN against HSE06": {"on_each_member's_sign": {"agree": 4, "disagree": 0}, "on_each_pair's_order": {"agree": 6, "disagree": 0}, "mean_difference": 0.245, "mean_absolute_difference_as_percent_of_the_mean_size": 8.0, "mean_absolute_difference_in_changes_between_members_as_percent_of_their_mean_size": 10.3}}}, {"quantity": "the energy that passivation takes up, in eV, with atoms exchanged with their elements and the Fermi level at mid-gap in GaN", "methods_and_checks": ["Plane-wave PAW DFT, with waves that fade out about a cutoff of 510 eV and end at 561, the one k-point (¼, ¼, ¼) and 0.01 eV of Gaussian smearing. The meta-GGA r²SCAN and the screened hybrid HSE06 each relaxed all the atoms, at a fixed lattice. The learned potential PET-MAD proposed the forms. Each defect is in its lowest held charge, and a group such as OH is whole unless a note says otherwise. A layer's band edges are calculated apart, in the same functional on a k-mesh, and lined up by the potential at its inner atoms. They are the bulk material's, and lack a thin layer's confinement, though a monolayer's are those of the lone sheet. A crystal's have r²SCAN's shift from spin–orbit coupling, which nothing else has, and a glass's lie in the tails of its bands. Against 10 measured activation energies of H₂'s reaction with dangling bonds and of the H's loss, with zero-point terms, HSE06 was 0.35 eV off on average (16% of their size). That missed our marks, but beat predicting no change between like cases. The others' mean misses were: HISS 0.36 eV (17%), r²SCAN 0.39 eV (18%). At the Si and Ge of a channel, its barriers counted from H₂ in the gas were on average 0.33 eV too low (21%), and its energies to free an H atom 0.48 eV too high (18%). Some of the measured barriers count from H₂ dissolved in the oxide, which could move that first error by 0.1 eV (6%) either way. Those are all in Si, SiGe, SiC or SiO₂, and no other material's, passivant's or step's energy was checked. r²SCAN's anharmonic X–H stretches were on average 2.6% from 12 measured ones, some of them on free surfaces. That failed our check, as it did no better between like cases than predicting no change. Against 10 measured levels of dangling bonds at Si and SiC under SiO₂, HSE06 was 0.58 eV off on average (28% of the gap). That failed our check, as it did no better between like cases than predicting no change. On Si its +1/0 levels were on average 0.31 eV too low (28%), and its 0/−1 levels 0.13 eV too high (12%). On SiC those of a C adatom over a second-layer C, which may not be the measured centre, were 2.01 eV too high (62%). On the hollow site, which was tried afterwards, its +1/0 level was 0.43 eV too low (13%), and its 0/−1 level 0.92 eV too high (28%). Against 46 measured levels of main-group defects in bulk crystals, placed in the middle of such stacks' channels, HSE06 gave a value for 43, and was 0.13 eV off on average (7% of the gap). That missed our marks, but beat predicting no change between like cases. Against 24 measured levels of transition metals placed likewise, HSE06 was 0.18 eV off on average (13% of the gap). That passed our check. Against 9 measured levels in insulators, which are less surely assigned, HSE06 gave a value for 7, and was 0.54 eV off on average (8% of the insulator's calculated gap), mostly too low. That missed our marks, but beat predicting no change between like cases. Against 36 measured valence offsets at insulators, HSE06 was 0.73 eV off on average (36% of their size), mostly too low. That missed our marks, but beat predicting no change between like cases. HSE06's isotropic hyperfine couplings were a median of 22% from 9 measured ones. That missed our marks, but beat predicting no change between like cases. For Si₃N₄ on the polar faces of GaN, the HSE06 barrier for holes from amorphous Si₃N₄ into GaN, at its (0001) face, is 0.10 eV (23%) over the median of 4 laboratories' measurements, which span 1.6 eV. For Si₃N₄ on the polar faces of GaN, the HSE06 barrier for holes from GaN into amorphous Si₃N₄, at its (000-1) face, is 0.51 eV (11% of the latter layer's calculated gap) under the median of 2 laboratories' measurements. At the nitride's K centre (a dangling bond on Si with three N behind it), HSE06 had the neutral's spin on that Si, as measured, at 6 of 6 sites, and the measured negative U at 2 of 6 sites (with no value at 1). The mean of its two levels was 1.22 eV too low (27% of the gap). This is no independent check. "], "members": [{"member": "a dangling bond on Ga, backed by three N, at H159, 0.6 Å into the GaN from interface 1, the Ga face, (0001), of GaN under Si₃N₄", "note": "At mid-gap HSE06 has the charge +1 when bare, and 0 with the passivant. The stack was built round an H atom at this site, so a larger passivant may have less room than one that was there as the insulator grew.", "HSE06": -0.27, "HISS": -0.59, "r²SCAN": -0.57}, {"member": "a dangling bond on Ga, backed by three N, at H160, 0.6 Å into the GaN from interface 1, the Ga face, (0001), of GaN under Si₃N₄", "note": "At mid-gap HSE06 has the charge +1 when bare, and 0 with the passivant. The stack was built round an H atom at this site, so a larger passivant may have less room than one that was there as the insulator grew. In HSE06 the passivant isn't only a cap, as it also bonds to other atoms: in charge 0, Si201. Such a charge's energies aren't those of one bond. Bare: In HSE06's charge −1 every held start rebonded, so that the defect left the site at which it was made, or spread into the glass. A level to a charge that stayed includes that rearrangement, which needn't be undone when the carrier returns.", "HSE06": -2.01, "HISS": -2.28, "r²SCAN": -2.32}, {"member": "a dangling bond on Si, backed by three N, at H166, 5.1 Å into the amorphous Si₃N₄ from interface 2, the N face, (000-1), of GaN under Si₃N₄", "note": "The stack was built round an H atom at this site, so a larger passivant may have less room than one that was there as the insulator grew.", "HSE06": -2.7, "HISS": -3.03, "r²SCAN": -2.75}, {"member": "a dangling bond on Si, backed by three N, at H168, 1.0 Å into the amorphous Si₃N₄ from interface 2, the N face, (000-1), of GaN under Si₃N₄", "note": "At mid-gap HSE06 has the charge +1 when bare, and 0 with the passivant. The stack was built round an H atom at this site, so a larger passivant may have less room than one that was there as the insulator grew. ", "HSE06": -1.32, "HISS": -1.75, "r²SCAN": -1.62}], "agreement": {"margin": 0.05, "all methods": {"on_each_member's_sign": {"agree": 4, "disagree": 0}, "on_each_pair's_order": {"agree": 6, "disagree": 0}}, "HISS against HSE06": {"on_each_member's_sign": {"agree": 4, "disagree": 0}, "on_each_pair's_order": {"agree": 6, "disagree": 0}, "mean_difference": -0.337, "mean_absolute_difference_as_percent_of_the_mean_size": 21.4, "mean_absolute_difference_in_changes_between_members_as_percent_of_their_mean_size": 6.1}, "r²SCAN against HSE06": {"on_each_member's_sign": {"agree": 4, "disagree": 0}, "on_each_pair's_order": {"agree": 6, "disagree": 0}, "mean_difference": -0.24, "mean_absolute_difference_as_percent_of_the_mean_size": 15.2, "mean_absolute_difference_in_changes_between_members_as_percent_of_their_mean_size": 9.8}}}]}